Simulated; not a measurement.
{"subject": "InP with C on 3.7% of the P sites (7.3×10²⁰ cm⁻³)", "series": ["Dopants on 3.7% of the P sites of InP (7.3×10²⁰ cm⁻³)", "C on P in InP"], "host": {"name": "InP", "space_group": "F-43m", "conventional_vectors_ang": {"a": [5.886, 0.0, 0.0], "b": [0.0, 5.886, 0.0], "c": [0.0, 0.0, 5.886]}, "about": "Its lattice was relaxed beforehand in our DFT code, with r²SCAN+rVV10.", "conduction_edge_at": "Γ", "valence_edge_at": "Γ"}, "cell": {"about": "One neutral dopant in a periodic cell with the undoped lattice, so the dopants form an ordered array, all of them substitutional, with no pairs, clusters or compensating defects. It doesn't show whether so much can be dissolved, or how much of it would be active in a real sample. In particular, one neutral dopant can't form a negative DX centre by taking another's electron.", "formula": "In27P26C", "nearest_dopants_apart_ang": 12.5, "vectors_ang": [[0.0, 8.829, 8.829], [8.829, 0.0, 8.829], [8.829, 8.829, 0.0]]}, "structure": {"method": "r²SCAN in VASP 6.6.1 (our patched build), on a k-mesh of 3×3×3, through Γ, with our own optimiser. PBEsol first relaxed 6 starts with no symmetry in a cell of 64 atoms: the dopant on its site, with its neighbours moved out or in, with a bond broken in either of two ways, and shaken. r²SCAN then relaxed the lowest few there, each with the symmetry that it nearly had, and the best once more with no symmetry and a bond stretched. The lowest, and up to three others that might be lower at this concentration, were then relaxed in this cell. A form with less symmetry is taken only if it's lower by about 0.03 eV. In r²SCAN, a dopant whose valence differs from the replaced atom's began with a moment, and unless one is given lost it, or was lower without it. A hybrid's own relaxation, which wasn't run, might trap a carrier that this leaves free.", "site": "P site, beside 4 In", "point_group": "-43m", "keeps_the_site's_symmetry": true, "dopant's_move_ang": 0.0, "bonds_ang": ["In 2.235", "In 2.235", "In 2.235", "In 2.235"], "the_replaced_atom's_bonds_ang": ["In 2.549", "In 2.549", "In 2.549", "In 2.549"], "atoms_near_the_dopant_ang": ["C 0.000 0.000 0.000", "In -1.290 1.290 1.290", "In 1.290 -1.290 1.290", "In -1.290 -1.290 -1.290", "In 1.290 1.290 -1.290", "P 2.906 2.906 -0.024", "P -2.906 -2.906 -0.024", "P 2.906 -0.024 2.906", "P 0.024 -2.906 2.906", "P -2.906 -0.024 -2.906", "P 0.024 2.906 -2.906", "P -0.024 2.906 2.906", "P -2.906 0.024 2.906", "P -2.906 2.906 0.024", "P -0.024 -2.906 -2.906", "P 2.906 0.024 -2.906", "P 2.906 -2.906 0.024"]}, "lattice_strain": {"method": "r²SCAN in VASP 6.6.1 (our patched build): the doped cell's stress, less the undoped cell's and corrected for the plane waves' cutoff and the forces left on its atoms, over the host's stiffness. This is the strain that would free the cell, to first order, averaged over the dopant's orientations. It includes the free carriers' own effect. The bands below are at the undoped lattice, and the gap's further change is the undoped host's under this strain, in r²SCAN.", "known_error": "Against measured lattices, for 17 dopants in Si, Ge, diamond, GaAs, GaSb and two oxides, the median error in the strain over the dopants' density was 0.25 Å³, or 9%, with every sign right, which passed our check. In those oxides, Nb's in SrTiO₃ was 1% too large, and Sn's in In₂O₃ 37% too small. It has no layered host.", "mean_linear_strain_percent": -0.516, "linear_strain_over_the_dopants'_density_ang3": -7.1, "gap's_further_change_eV": 0.09}, "bands": {"method": "Each method is a self-consistent run in VASP 6.6.1 (our patched build) on the structure above, with a Gaussian smearing of 0.08 eV and no spin–orbit coupling. Our own script unfolds its orbitals by projecting them on the host's Bloch states. A doped cell's band edge is where most of the weight of the host's edge state has gone, so the dopant's own states may lie in the gap beyond it. Where the dopant splits degenerate states, an edge or valley is the mean of those that fold onto one k-point of the cell. Changes are from the same cell with no dopant, and an edge's own shift is against the mean potential at the cores of the host's atoms beyond the dopant's neighbours. A share on an atom is that of the weight within all the atoms' spheres. Carriers count as free where over half of their orbital (or 35%, if that gives a whole number of them) lies on the host's few states nearest the edge, or nearly all on its nearest dozen, and the edge itself holds some. Two filled orbitals that share one such state evenly count as one. The plane waves reach 430 eV, with the PAW files C_GW, In_d_GW and P_GW. The undoped host's Fermi surface for that many carriers comes from fine k-meshes of its primitive cell, in the same method, at 0 K, and gives the rigid bands' values. The unfolded band's shift and slope at 4 pairs of k-points then give the values with the dopant, and those with the same carriers in a uniform background in its place. Those points lie away from the array's Bragg planes, on HSE06's surface for the nearest of 0.5, 1, 2 or 3 carriers in the cell. An ordered array also slows an orbital just by mixing in the host's states that it folds nearby, as a random alloy wouldn't. So the slope is divided by that which the same mixture of up to 14 of the nearest would have in the rigid bands. The Fermi level and the edges keep the array's repulsion between those states, except among nearly level ones, whose mean is taken. The optical mass is ne²/ε₀ωp², with ωp unscreened, so a measured plasma edge lies lower by about √ε∞. It has no enhancement by phonons. None of these functionals has the carriers' dynamical screening, which narrows a real doped crystal's gap, and only the hybrid has part of their exchange. The absorption edge is the lowest vertical transition that the carriers don't block, whether or not it's allowed, with no excitons or band tails. The band that holds no carriers is taken to shift as its edge does. The array folds host states near the valence edge onto each other, and the dopant's self-consistent potential mixes them. The scattering potential is the root-mean-square matrix element between those that first become nearly level, about 0.28 eV from the edge and 0.62 Å⁻¹ apart, times the cell's volume. Where a second band is nearly level at the same wavevector, the mean includes the element with it too, which may be zero by symmetry. In the Born approximation the rate of scattering between them goes as its square. It isn't a mobility, and says nothing of scattering between other states. It's left out where the dopant mixes them strongly with further levels.", "known_error": "The masses missed our check against measured plasma energies: for 10 pairs of host and dopant, HSE06's median error was 32%, and the meta-GGAs' 19 to 34%. In HSE06, Mo in In₂O₃ got no mass, and counts as a miss. P in Ge was within 1%, Sn in In₂O₃ about 10% too light, C in GaAs 45% too heavy, and Nb in SrTiO₃ 65% too light. Two labs' masses for Al in ZnO themselves differ by a factor of 1.8. The rise of the absorption edge, or of the Fermi level over the valence edge, missed our check: for 10 donors in oxides and GaN, HSE06's was always above the measured one, by a median of 0.24 eV, or 82%, and the meta-GGAs' by 0.23 to 0.29 eV. It had the right order in 39 of the 41 pairs of one lab's samples that differ by over 0.05 eV. The gap's narrowing by carriers missed our check: for Si in β-Ga₂O₃ and Zn in GaAs, HSE06 gave only about 12% of that inferred from measurements, and the meta-GGAs about 5%. In our tests on F in ZnO and Al in Si, a cutoff of 620 eV with finer grids moved the meta-GGAs' change of gap, Fermi level and mass by at most 1%. For Al in 54 atoms of Si, a finer k-mesh moved HSE06's by 3%, 1% and under 1%. The array's shape matters. For 147 dopants in two shapes of cell, scaled to one concentration, r²SCAN's change of gap differed by a median of 0.012 eV (28% of it), and for one in ten by over 0.04 eV, or more than its own size. Between two shapes of cell, for 120 donors and acceptors in r²SCAN, the dopant's effect on the Fermi level differed by a median of 0.006 eV (2% of its depth), and for one in ten by over 0.04 eV (9%). Its effect on the mass differed by under 4% of the mass for nine in ten. ", "HSE06, a screened hybrid": {"k_mesh": "2×2×2, through Γ", "spin": "It was run without spin.", "outcome": "Each dopant gives 1 free hole to the host's valence band, or 7.3×10²⁰ cm⁻³.", "undoped_gap_eV": 1.406, "gap_change_eV": -0.162, "conduction_edge": {"shift_eV": -0.086, "weight_kept_percent": 94, "on_the_dopant_percent": 3.6}, "valence_edge": {"shift_eV": 0.076, "weight_kept_percent": 99, "on_the_dopant_percent": 3.1}, "free_holes": {"with_the_dopant": {"fermi_level_below_the_valence_edge_eV": 0.202, "fermi_level_below_the_conduction_edge_eV": 1.446, "absorption_edge's_rise_eV": 0.202, "optical_mass_in_electron_masses": 0.498, "unscreened_plasma_energy_eV": 1.42}, "undoped_in_a_uniform_background": {"gap_change_eV": -0.012, "fermi_level_below_the_valence_edge_eV": 0.211, "absorption_edge's_rise_eV": 0.36, "optical_mass_in_electron_masses": 0.488, "unscreened_plasma_energy_eV": 1.43}, "undoped_with_rigid_bands": {"fermi_level_below_the_valence_edge_eV": 0.204, "absorption_edge's_rise_eV": 0.365, "optical_mass_in_electron_masses": 0.492, "unscreened_plasma_energy_eV": 1.43, "states_at_the_fermi_level_per_eV_cm3": 5.5e+21}}, "band_at_the_fermi_surface": {"slope_over_the_undoped_band's": 0.99, "at_each_pair_of_k_points": [0.99, 0.99, 0.99, 0.99], "with_only_the_seven_nearest_put_down_to_the_array": 0.99, "with_the_array's_own_slowing": 0.98, "weight_kept_percent": 98, "on_the_dopant_percent": 3.1, "mostly_in_its_shell": "p", "on_the_replaced_atom_when_undoped_percent": 2.7}, "scattering_potential_for_holes_eV_ang3": 6.0}, "r²SCAN, a meta-GGA": {"k_mesh": "6×6×6, through Γ", "spin": "It was run without spin.", "outcome": "Each dopant gives 1 free hole to the host's valence band, or 7.3×10²⁰ cm⁻³.", "gap_change_eV": -0.146, "conduction_edge": {"shift_eV": -0.097, "weight_kept_percent": 93, "on_the_dopant_percent": 3.7}, "valence_edge": {"shift_eV": 0.049, "weight_kept_percent": 99, "on_the_dopant_percent": 3.2}, "free_holes": {"with_the_dopant": {"fermi_level_below_the_valence_edge_eV": 0.187, "fermi_level_below_the_conduction_edge_eV": 1.124, "absorption_edge's_rise_eV": 0.199, "optical_mass_in_electron_masses": 0.521, "unscreened_plasma_energy_eV": 1.39}, "undoped_in_a_uniform_background": {"gap_change_eV": 0.014, "fermi_level_below_the_valence_edge_eV": 0.195, "absorption_edge's_rise_eV": 0.367, "optical_mass_in_electron_masses": 0.511, "unscreened_plasma_energy_eV": 1.4}, "undoped_with_rigid_bands": {"fermi_level_below_the_valence_edge_eV": 0.196, "absorption_edge's_rise_eV": 0.354, "optical_mass_in_electron_masses": 0.508, "unscreened_plasma_energy_eV": 1.4, "states_at_the_fermi_level_per_eV_cm3": 5.7e+21}, "rigid_bands'_change_with_spin_orbit_coupling": {"fermi_level's_depth_eV": 0.027, "optical_mass_percent": 8}}, "band_at_the_fermi_surface": {"slope_over_the_undoped_band's": 0.97, "at_each_pair_of_k_points": [0.97, 0.97, 0.97, 0.98], "with_only_the_seven_nearest_put_down_to_the_array": 0.97, "with_the_array's_own_slowing": 0.97, "weight_kept_percent": 98, "on_the_dopant_percent": 3.2, "mostly_in_its_shell": "p", "on_the_replaced_atom_when_undoped_percent": 2.7}, "scattering_potential_for_holes_eV_ang3": 6.0}, "TASK, a meta-GGA made for band gaps": {"k_mesh": "6×6×6, through Γ", "spin": "It was run without spin.", "outcome": "Each dopant gives 1 free hole to the host's valence band, or 7.3×10²⁰ cm⁻³.", "gap_change_eV": -0.221, "conduction_edge": {"shift_eV": -0.165, "weight_kept_percent": 84, "on_the_dopant_percent": 5.9, "split_between": [{"shift_eV": -0.165, "weight_percent": 84}, {"shift_eV": 0.483, "weight_percent": 14}]}, "valence_edge": {"shift_eV": 0.056, "weight_kept_percent": 98, "on_the_dopant_percent": 3.4}, "free_holes": {"with_the_dopant": {"fermi_level_below_the_valence_edge_eV": 0.196, "fermi_level_below_the_conduction_edge_eV": 1.81, "absorption_edge's_rise_eV": 0.121, "optical_mass_in_electron_masses": 0.505, "unscreened_plasma_energy_eV": 1.41}, "undoped_in_a_uniform_background": {"gap_change_eV": 0.017, "fermi_level_below_the_valence_edge_eV": 0.204, "absorption_edge's_rise_eV": 0.368, "optical_mass_in_electron_masses": 0.495, "unscreened_plasma_energy_eV": 1.42}, "undoped_with_rigid_bands": {"fermi_level_below_the_valence_edge_eV": 0.205, "absorption_edge's_rise_eV": 0.351, "optical_mass_in_electron_masses": 0.492, "unscreened_plasma_energy_eV": 1.43, "states_at_the_fermi_level_per_eV_cm3": 5.5e+21}}, "band_at_the_fermi_surface": {"slope_over_the_undoped_band's": 0.97, "at_each_pair_of_k_points": [0.97, 0.98, 0.98, 0.98], "with_only_the_seven_nearest_put_down_to_the_array": 0.97, "with_the_array's_own_slowing": 0.97, "weight_kept_percent": 98, "on_the_dopant_percent": 3.5, "mostly_in_its_shell": "p", "on_the_replaced_atom_when_undoped_percent": 2.8}, "scattering_potential_for_holes_eV_ang3": 7.0}, "LAK, a meta-GGA made for gaps and bonding": {"k_mesh": "6×6×6, through Γ", "spin": "It was run without spin.", "outcome": "Each dopant gives 1 free hole to the host's valence band, or 7.3×10²⁰ cm⁻³.", "gap_change_eV": -0.178, "conduction_edge": {"shift_eV": -0.12, "weight_kept_percent": 90, "on_the_dopant_percent": 4.3, "split_between": [{"shift_eV": -0.12, "weight_percent": 90}, {"shift_eV": 0.603, "weight_percent": 9}]}, "valence_edge": {"shift_eV": 0.058, "weight_kept_percent": 98, "on_the_dopant_percent": 3.6}, "free_holes": {"with_the_dopant": {"fermi_level_below_the_valence_edge_eV": 0.177, "fermi_level_below_the_conduction_edge_eV": 1.605, "absorption_edge's_rise_eV": 0.141, "optical_mass_in_electron_masses": 0.561, "unscreened_plasma_energy_eV": 1.34}, "undoped_in_a_uniform_background": {"gap_change_eV": 0.011, "fermi_level_below_the_valence_edge_eV": 0.184, "absorption_edge's_rise_eV": 0.337, "optical_mass_in_electron_masses": 0.549, "unscreened_plasma_energy_eV": 1.35}, "undoped_with_rigid_bands": {"fermi_level_below_the_valence_edge_eV": 0.185, "absorption_edge's_rise_eV": 0.327, "optical_mass_in_electron_masses": 0.546, "unscreened_plasma_energy_eV": 1.35, "states_at_the_fermi_level_per_eV_cm3": 6e+21}}, "band_at_the_fermi_surface": {"slope_over_the_undoped_band's": 0.97, "at_each_pair_of_k_points": [0.97, 0.97, 0.97, 0.98], "with_only_the_seven_nearest_put_down_to_the_array": 0.97, "with_the_array's_own_slowing": 0.97, "weight_kept_percent": 98, "on_the_dopant_percent": 3.7, "mostly_in_its_shell": "p", "on_the_replaced_atom_when_undoped_percent": 2.7}, "scattering_potential_for_holes_eV_ang3": 7.0}, "agreement": "The methods agree on the number of free carriers. At the undoped lattice the gap narrows in HSE06, r²SCAN, TASK and LAK. Against the rigid bands', the optical mass changes by no more than 8% in HSE06, r²SCAN, TASK and LAK."}, "run_times": ["PBEsol relaxation of a doped cell in VASP, 6 runs (64 atoms): 171 to 372 s each on 16 vCPUs (AMD EPYC, Intel Xeon).", "r²SCAN relaxation of a doped cell in VASP, 3 runs (64 atoms): 884 to 6,988 s each on 32 vCPUs (AMD EPYC).", "r²SCAN relaxation of a doped cell in VASP (54 atoms): 1,403 s on 16 vCPUs (AMD EPYC).", "r²SCAN bands of the doped cell in VASP (54 atoms): 1,533 s on 32 vCPUs (AMD EPYC).", "r²SCAN stress of the doped cell in VASP (54 atoms): 2,138 s on 32 vCPUs (Intel Xeon).", "r²SCAN stress of the undoped cell in VASP (54 atoms): 2,323 s on 32 vCPUs (AMD EPYC).", "r²SCAN bands of the undoped cell in VASP (54 atoms): 3,051 s on 32 vCPUs (AMD EPYC).", "r²SCAN bands of the undoped cell with carriers in a uniform background in VASP (54 atoms): 1,741 s on 32 vCPUs (AMD EPYC).", "TASK bands of the doped cell in VASP (54 atoms): 2,662 s on 32 vCPUs (AMD EPYC).", "TASK bands of the undoped cell in VASP (54 atoms): 2,286 s on 32 vCPUs (AMD EPYC).", "TASK bands of the undoped cell with carriers in a uniform background in VASP (54 atoms): 1,899 s on 32 vCPUs (AMD EPYC).", "LAK bands of the doped cell in VASP (54 atoms): 2,205 s on 32 vCPUs (Intel Xeon).", "LAK bands of the undoped cell in VASP (54 atoms): 2,367 s on 32 vCPUs (AMD EPYC).", "LAK bands of the undoped cell with carriers in a uniform background in VASP (54 atoms): 2,241 s on 32 vCPUs (AMD EPYC).", "HSE06 bands of the doped cell in VASP (54 atoms): 9,057 s on 32 vCPUs (Intel Xeon).", "HSE06 bands of the undoped cell in VASP (54 atoms): 9,152 s on 32 vCPUs (AMD EPYC).", "HSE06 bands of the undoped cell with carriers in a uniform background in VASP (54 atoms): 8,157 s on 32 vCPUs (Intel Xeon)."]}